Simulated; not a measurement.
{"molecule": "HfF(NMe2)", "what": "The cross section and rate for the ionisation of (dimethylamido)fluorohafnium by electrons, with its polarisability, in the gas", "formula": "C2H6FHfN", "ligands": {"NMe2": "dimethylamido"}, "about": "Each species is calculated as one molecule in vacuum, in its lowest form found. Molecules are chosen to fill series, and some have never been made.", "series": ["The ions of MF(NMe2), in the gas", "The ions of Hf(NMe2)X, in the gas", "The ions of HfFX, in the gas", "The ions of HfFₙ(NMe2), in the gas", "The ions of HfF₂₋ₙ(NMe2)ₙ, in the gas", "The ions of HfF(NMe2)ₙ, in the gas"], "method": {"structure": "The lowest form found of the neutral, a singlet, from starts that the learned potential OrbMol-v2 proposed. It was relaxed in ωB97X-D3(BJ), in PySCF.", "cross_section": "The binary-encounter-Bethe (BEB) model of Kim and Rudd (Phys. Rev. A 50, 3954), a formula with no fitted constant, on the binding and kinetic energies of Hartree–Fock orbitals from PySCF 2.15.1. Those are in def2-TZVP. The level with the largest share (100%) of the orbital that ωB97X-D3(BJ)'s ion lacks is moved to ωB97M-V's vertical ionisation energy, as is any that lies above that, and the others keep Hartree–Fock's energies, which are often too deep. The rates depend strongly on those levels, so they're rougher than the peak. It's the total over all the ions that a collision gives, but leaves out excitation followed by autoionisation. Orbitals of like energies are listed together. Atoms beyond Ne have that basis uncontracted, and SBKJC core potentials, after Huo and Kim (Chem. Phys. Lett. 319, 576). Ionisation from those cores is left out.", "on_G₀W₀'s_levels": "The same sum, on ωB97X-D3(BJ)'s orbitals in that basis, with their binding energies from PySCF's G₀W₀ (density-fitted, by analytic continuation), and with no level moved. Each estimates a band of the photoelectron spectrum, without spin–orbit coupling, though beyond about 20 eV a real band often breaks up into satellites. Levels that DFT puts deeper than 40 eV only keep DFT's energies, and are marked so. A level's make-up is Löwdin's, in the free atoms' orbitals.", "dipole_and_polarisability": "ωB97M-V without its VV10 term, in PySCF, with all electrons in x2c-TZVPPall and diffuse functions. The polarisability is the electronic part alone, from the dipole in small static fields."}, "checks_against_measurements": ["On 1 measured peak cross section of a transition metal's compound, BEB on Hartree–Fock's levels is off by 0.30 Å² (2.0%), but that is too few to judge. BEB on G₀W₀'s levels is off by 9.7%.", "The rates, and the cross sections away from the peak, aren't checked.", "On 23 measured first photoelectron bands of transition metals' compounds (mostly closed shells), G₀W₀ is off by a mean of 0.25 eV (2.6%) and at most 0.7 eV, which passes the limit of 5% that was set beforehand. Their deeper levels aren't checked.", "On 16 measured polarisabilities (of hydrides, halides, three metallocenes and OsO4), ωB97M-V is off by a mean of 0.31 Å³ (3.6%), which passes the limit of 6% that was set beforehand, as do its trends. It had no case like this one, so this counts as unchecked."], "vertical_ionisation_energy_eV": {"ωB97M-V": 6.82, "PBE0-D3(BJ)": 6.57, "r²SCAN-D4": 6.39, "B2GP-PLYP-D3(BJ)": 6.66, "CCSD(T)": 6.87}, "Hartree–Fock_orbitals_[binding_eV,kinetic_eV,electrons]": [[6.5, 15.9, 2, "moved to the ionisation energy"], [10.1, 38.9, 2], [13.1, 42.4, 2], [14.5, 33.7, 2], [15.3, 27.7, 2], [16.7, 52.9, 2], [16.8, 78.8, 2], [16.9, 66.1, 2], [17.3, 26.7, 2], [17.3, 59.4, 2], [17.9, 46.6, 2], [23.0, 40.4, 2], [26.4, 36.9, 2], [32.5, 47.5, 2], [40.5, 100.3, 2], [45.5, 43.7, 4], [46.7, 49.6, 2], [82.4, 33.2, 2], [306.6, 435.9, 4], [423.2, 601.9, 2], [714.4, 1013.4, 2]], "BEB_cross_section_Å²": {"8 eV": 0.594, "10 eV": 1.55, "12 eV": 2.52, "15 eV": 3.79, "20 eV": 6.2, "30 eV": 9.8, "50 eV": 12.6, "70 eV": 13.2, "100 eV": 12.9, "200 eV": 10.3, "500 eV": 6.14, "1000 eV": 3.75}, "its_peak": {"eV": 72, "Å²": 13.2}, "BEB_rate_coefficient_for_Maxwellian_electrons_m³_per_s": {"kT = 2 eV": {"value": 1.6e-15, "with_the_methods'_highest_and_lowest_ionisation_energies": [1.6e-15, 2.2e-15]}, "kT = 3 eV": {"value": 7.3e-15, "with_the_methods'_highest_and_lowest_ionisation_energies": [7.1e-15, 9.1e-15]}, "kT = 5 eV": {"value": 2.9e-14, "with_the_methods'_highest_and_lowest_ionisation_energies": [2.9e-14, 3.4e-14]}, "kT = 10 eV": {"value": 1.1e-13, "with_the_methods'_highest_and_lowest_ionisation_energies": [1.1e-13, 1.2e-13]}}, "on_G₀W₀'s_levels": {"G₀W₀_levels_[binding_eV,kinetic_eV,electrons,make-up]": [[6.6, 17.4, 2, "66% Hf 6s, 27% Hf 5d"], [9.3, 39.9, 2, "63% N 2p"], [12.0, 45.0, 2, "42% N 2p, 20% C 2p"], [13.7, 34.2, 2, "52% C 2p, 33% H 1s"], [14.4, 28.9, 2, "59% C 2p, 37% H 1s"], [14.5, 78.1, 4, "89% F 2p"], [14.9, 80.5, 2, "83% F 2p"], [15.7, 36.9, 2, "45% C 2p, 27% N 2p"], [16.0, 26.6, 2, "52% C 2p, 25% H 1s"], [16.4, 31.6, 2, "45% C 2p, 22% H 1s"], [20.5, 41.4, 2, "32% H 1s, 23% C 2s"], [23.5, 38.1, 2, "47% C 2s, 31% H 1s"], [27.8, 48.1, 2, "41% N 2s, 27% C 2s"], [34.7, 106.4, 2, "85% F 2s"], [41.6, 44.0, 6, "96% Hf 5p", "DFT's"], [73.8, 33.7, 2, "98% Hf 5s", "DFT's"], [280.6, 435.5, 4, "99% C 1s", "DFT's"], [392.1, 601.4, 2, "100% N 1s", "DFT's"], [672.9, 1012.9, 2, "100% F 1s", "DFT's"]], "BEB_cross_section_Å²": {"8 eV": 0.694, "10 eV": 1.74, "12 eV": 2.78, "15 eV": 4.29, "20 eV": 7.33, "30 eV": 11.4, "50 eV": 14.5, "70 eV": 15.1, "100 eV": 14.6, "200 eV": 11.6, "500 eV": 6.84, "1000 eV": 4.17}, "its_peak": {"eV": 70, "Å²": 15.1}, "BEB_rate_coefficient_for_Maxwellian_electrons_m³_per_s": {"kT = 2 eV": 1.9e-15, "kT = 3 eV": 8.3e-15, "kT = 5 eV": 3.4e-14, "kT = 10 eV": 1.3e-13}, "agreement": "Its first level, at 6.65 eV, is 3% below ωB97M-V's vertical ionisation energy. Its peak is 14% above that on Hartree–Fock's levels, and its rate at kT = 3 eV is 14% above theirs."}, "in_ωB97M-V": {"dipole_moment_D": 3.12, "mean_polarisability_Å³": 16.1}, "atoms_in_ωB97X-D3(BJ)_Å": "Hf 0.000 0.000 0.000; F -0.570 -1.046 -1.480; C 0.175 0.581 2.803; N -0.398 -0.409 1.901; C -1.122 -1.464 2.575; H -0.602 1.091 3.386; H 0.714 1.359 2.240; H 0.897 0.127 3.492; H -1.522 -2.169 1.844; H -1.961 -1.060 3.156; H -0.469 -2.017 3.262", "run_times": ["ωB97X-D3(BJ) relaxations of a neutral species, with its vibrations, and its single points in four functionals and with spin–orbit coupling, and its ions at that structure, its Hartree–Fock orbitals and its dipole in small fields, in PySCF (11 atoms): 1,002 s on 8 vCPUs (AMD EPYC).", "ωB97X-D3(BJ) single points of a neutral and its cation, with the neutral's Hartree–Fock orbitals and G0W0 levels, in PySCF (11 atoms): 61 s on 4 vCPUs (AMD EPYC)."]}